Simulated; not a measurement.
{"formula": "Ti2V5Mo2", "space_group": "C2/m", "property": "magnetic ground state among collinear orders", "method": {"name": "r²SCAN", "program": "dft", "known_error": "On metals of V to Ni other than oxides and halides in our tests, it told rightly whether a magnet has a net moment or is an antiferromagnet in 82 of 96, made strong magnets' net moments 14% too large on average, and gave moments to 13 of 22 that have no magnetic order. Its competing phases and elements may have used any of our builds. Put on one zero, their energies agreed within 0.13 meV per atom in nine of ten, but about one magnetic run in fifty ended in another state."}, "notes": ["The moments are spins alone, and a site's is that within a sphere whose radius is about 0.4 of its atom's shortest bond.", "A label such as V1 counts that element's sites, in the structure's order.", "Plain r²SCAN's moments in the antiferromagnetic metals that we tested were about right where the measured ones are large, but 1 to 2 μB too high where those are about 2 μB or less. Plain r²SCAN also gives moments, small or large, to many metals that have no magnetic order.", "r²SCAN's large moments on V made several metals' volumes over 5% too large in our tests."], "caution": "Some of these results are doubtful; see the notes after them.", "structure": {"cell": {"a": 9.745, "b": 3.091, "c": 9.285, "beta": 107.05}, "sites": [["Ti", "4i", 0.0019, 0, 0.3327], ["V", "2a", 0, 0, 0], ["V", "4i", 0.3255, 0, 0.4415], ["V", "4i", 0.3265, 0, 0.7808], ["Mo", "4i", 0.3334, 0, 0.1078]], "relaxed_in": "r²SCAN", "starting_structure": "a calculated one from the Alexandria database"}, "values": {"magnetic_order": "antiferromagnetic", "kind_of_order_is_decided_in_this_method": true, "net_moment_μB_per_formula_unit": 0.0, "site_moments_μB": {"Ti": [0.09, -0.09], "V1": [0.05, -0.05], "V2": [1.53, -1.53], "V3": [0.93, -0.93], "Mo": [0.06, -0.06]}, "list_of_orders": [{"order": "the ground state's order (spins opposed in half of the V2–V2 pairs at 2.58 Å, half of the V2–V3 pairs at 2.66 Å and all of the V2–V2 pairs at 3.25 Å)", "energy_meV_per_magnetic_atom": -59}, {"order": "spins opposed in half of the V2–V2 pairs at 2.58 Å, half of the V2–V3 pairs at 2.66 Å and none of the V2–V2 pairs at 3.25 Å", "energy_meV_per_magnetic_atom": -36}, {"order": "spins opposed in all of the V2–V2 pairs at 2.58 Å, none of the V2–V3 pairs at 2.66 Å and all of the V2–V2 pairs at 3.25 Å", "energy_meV_per_magnetic_atom": -15.9}, {"order": "parallel spins (0.7 to 1.0 μB on V)", "energy_meV_per_magnetic_atom": 0}]}, "ground_state": {"method": "r²SCAN", "program": "dft", "energy_above_hull_meV_per_atom": 39}, "notes_on_the_results": {"notes": ["By their coarse meshes of k-points, the list's energies can be several meV off.", "Spins are opposed in half of the V2–V2 pairs at 2.58 Å and in half of the V2–V3 pairs at 2.66 Å.", "This is the lowest state found from 19 collinear starts. The list's distances and energies, per magnetic atom, are from rougher runs with fewer k-points, on one structure close to the final one. With the two compared states relaxed and with the full k-points, this state lies 32 meV per magnetic atom below the state without moments. The list leaves out further states, from −2.1 up. The atoms that count as magnetic here are 4/5 of the V.", "In its magnetic order, a distortion strains the crystal by up to 0.9% and shifts atoms by up to 0.01 Å, which is averaged out in the structure that is given."]}}